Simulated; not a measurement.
{"formula": "C8H9N3S", "space_group": "P2_1", "property": "Bader charges", "method": {"name": "r²SCAN+rVV10, with Bader's analysis of the density", "program": "our DFT code", "known_error": "In our tests on over 100 crystals, our DFT code's and VASP's mean charges of an element differed by 0.01 e in the median, and by about 0.3 e at most, in perchlorates, where our DFT code's match a calculation with all the electrons."}, "notes": ["Sites are numbered by element in the order of the structure's list, and are given only where an element's atoms differ by 0.05 e or more.", "A Bader charge is not an oxidation state: in a salt it's usually smaller, and in an alloy it also counts how the atoms share the space.", "Our own script averages the atoms' charges, and gives any maximum of the density on a bond between two like atoms of a non-metal or metalloid to those atoms.", "The remaining notes are on the crystal's structure and ground state.", "In a crystal of molecules, the gap in r²SCAN+rVV10 was typically 35 to 45% narrower than by G₀W₀ in our tests."], "structure": {"cell": {"a": 3.831, "b": 7.248, "c": 13.902, "beta": 92.13}, "sites": [["C", "2a", 0.0228, 0, 0.1353], ["C", "2a", 0.0583, 0.0703, 0.228], ["C", "2a", 0.0584, 0.7488, 0.7488], ["C", "2a", 0.1314, 0.6125, 0.935], ["C", "2a", 0.149, 0.1667, 0.3948], ["C", "2a", 0.2172, 0.8609, 0.82], ["C", "2a", 0.2502, 0.7888, 0.9126], ["C", "2a", 0.3484, 0.0492, 0.7955], ["H", "2a", 0.1151, 0.8631, 0.1182], ["H", "2a", 0.1579, 0.5619, 1.0083], ["H", "2a", 0.1536, 0.1285, 0.7535], ["H", "2a", 0.2769, 0.305, 0.5152], ["H", "2a", 0.3115, 0.5952, 0.4528], ["H", "2a", 0.3747, 0.8724, 0.9687], ["H", "2a", 0.3442, 0.9775, 0.5863], ["H", "2a", 0.4189, 0.127, 0.8606], ["H", "2a", 0.421, 0.5397, 0.2484], ["N", "2a", 0.0032, 0.8, 0.6537], ["N", "2a", 0.2239, 0.1741, 0.4913], ["N", "2a", 0.4541, 0.0367, 0.528], ["S", "2a", 0.2437, 0.9658, 0.3305]], "relaxed_in": "r²SCAN+rVV10", "starting_structure": "a measured one from the Crystallography Open Database"}, "values": {"mean_charges_e": {"C": 0.15, "H": 0.17, "N": -0.99, "S": 0.21}, "charges_of_unlike_sites_e": {"C1": 0.0, "C2": -0.21, "C3": 0.46, "C4": -0.03, "C5": 1.05, "C6": 0.01, "C7": -0.03, "C8": -0.01, "H1": 0.05, "H2": 0.04, "H3": 0.02, "H4": 0.46, "H5": 0.41, "H6": 0.04, "H7": 0.44, "H8": 0.01, "H9": 0.03, "N1": -1.31, "N2": -0.88, "N3": -0.77}, "mean_basin_volumes_Å3": {"C": 9.7, "H": 5.5, "N": 13.5, "S": 24.9}}, "ground_state": {"method": "r²SCAN+rVV10", "program": "our DFT code", "energy_above_hull_meV_per_atom": 202, "magnetic_order": "none"}, "run_times": {"this_property": ["Our DFT code, r²SCAN+rVV10 single point with Bader charges (42 atoms, 112 k-points): 51 s on 16 vCPUs (Intel Xeon)."]}}